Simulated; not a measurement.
{"material": "amorphous In₇₂Zn₂₂W₆ oxide", "family": "amorphous oxide semiconductors", "design": {"base": "In", "second": "W", "second_percent": 6, "third": "Zn", "third_percent": 22, "fourth": null, "fourth_percent": 0}, "nominal_atomic_percent": {"In": 29.03, "O": 59.68, "W": 2.42, "Zn": 8.87}, "method": "One cell of this glass, which learned potentials quenched from the melt and DFT then relaxed. One cell's values scatter about the glass's. Springs kept the hot anions from pairing. So fast a quench leaves more disorder than a real glass has, and the composition may really crystallise or unmix. VASP then calculated the cells in r²SCAN+rVV10 at one k-point, without spin. A cell counts as relaxed if no force is over 0.15 eV/Å. A learned potential proposes how the ions follow a strain or a field, and directions in which it slides are pinned. That can leave one cell's modulus a fifth too high. The moduli are Voigt's averages, an upper bound. Neighbours are counted within 1.32 times the cation's usual distance to its three nearest anions, and their means are over the cations. The mean bond length averages each kind of bond's median. The formation energy is from the elements' crystals and molecules, whose runs had their own cutoff and k-meshes, with no correction. The electrons' responses are plain r²SCAN's. ε∞ is from our DFT code, by perturbation theory on a 3×3×3 mesh, with the cells as VASP had relaxed them. The ions' part of κ is VASP's, with Born charges from a finite field at one k-point. The spectrum is VASP's, of independent electrons on a 3×3×3 mesh, with the empty bands raised by HSE06's shift. Tauc's line is fitted where α is 30,000 to 200,000 per cm, and no gap is given where it ends well below the cells' lowest transitions. The index is at 633 nm, from our DFT code's ε∞, with that spectrum's dispersion.", "check_against_measurements": {"summary": "Against measurements on dense films and bulk glasses of oxides and oxynitrides, this method's mean error, and its root-mean-square error in a change, were: density 1% low and 5% (45 cases); Young's modulus 18% low and 21% (29 cases); index 1% high and 3% (34 cases); dielectric constant κ 3% low and 37% (76 cases); Tauc gap 13% low and 23% (31 cases, and 1 with no value). Over amorphous materials of all sorts, they were 1% high and 2% for 50 bond lengths, and 1% high and 13% for 53 coordination numbers. No formation energy or thermal conductivity was compared. Those cases had ε∞ from VASP's finite field at one k-point, so the index and κ with our DFT code's ε∞ haven't been compared with measurements.", "properties": {"density": {"bar": "met", "least_change_taken_as_resolved": "12%"}, "Young's modulus": {"bar": "missed, with an error in a change of 21% (23% among films), against a bar of 11% and 64% for predicting no change", "least_change_taken_as_resolved": "26%"}, "refractive index": {"bar": "missed, with an error in a change of 4.1% among films, against a bar of 3.5% and 19% for predicting no change", "least_change_taken_as_resolved": "7%"}, "dielectric constant κ": {"bar": "missed, with an error in a change of 37% (45% among films), against a bar of 15% and 90% for predicting no change", "least_change_taken_as_resolved": "57%"}, "mean bond length": {"bar": "missed, with an error in a change of 2.7% among films, against a bar of 2% and 22% for predicting no change", "least_change_taken_as_resolved": "4%"}, "mean coordination number": {"bar": "missed, with an error in a change of 13% (15% among films), against a bar of 10% and 69% for predicting no change", "least_change_taken_as_resolved": "17%"}}}, "atoms_in_the_cell": {"In": 28, "O": 59, "W": 3, "Zn": 8}, "density_g_per_cm3": 6.674, "youngs_modulus_gpa": 99.509, "mean_coordination": 5.385, "mean_bond_length_angstrom": 2.108, "formation_energy_ev_per_atom": -1.79, "static_dielectric_constant": 15.439, "refractive_index": 2.157, "tauc_gap_ev": 2.572, "bulk_modulus_gpa": 82.71, "shear_modulus_gpa": 38.288, "electronic_dielectric_constant": 4.399, "hse06_gap_between_levels_at_gamma_ev": 2.534, "failures": [], "structure_from_the_learned_potential": {"cubic_cell_side_angstrom": 10.933, "positions_angstrom": {"In": [[4.758, 10.155, 9.747], [1.583, 8.604, 4.547], [2.717, 2.076, 9.871], [3.431, 8.383, 7.41], [7.031, 7.669, 8.92], [1.261, 2.724, 6.299], [9.031, 6.803, 4.123], [10.541, 2.451, 9.208], [5.21, 8.515, 3.907], [5.722, 3.189, 4.695], [8.614, 1.66, 6.628], [2.697, 3.121, 3.41], [7.27, 0.137, 3.807], [8.833, 3.535, 3.924], [7.627, 3.485, 10.509], [2.6, 10.719, 2.069], [1.236, 9.672, 10.309], [9.016, 9.909, 9.523], [0.499, 10.734, 7.16], [6.536, 6.129, 5.968], [6.459, 10.451, 6.935], [3.569, 0.355, 5.012], [0.054, 3.633, 1.23], [5.097, 2.725, 7.815], [10.229, 9.032, 2.055], [6.766, 8.213, 1.095], [3.394, 5.715, 5.425], [10.516, 6.92, 10.352]], "O": [[4.792, 7.306, 5.588], [7.3, 4.447, 1.396], [0.728, 8.081, 0.653], [6.413, 9.607, 2.612], [7.546, 2.126, 4.744], [4.551, 10.786, 0.881], [1.705, 4.467, 2.207], [9.929, 6.154, 5.977], [5.348, 9.025, 7.946], [3.548, 3.875, 8.871], [8.527, 7.556, 2.117], [0.104, 3.924, 7.579], [5.19, 4.551, 6.315], [9.887, 5.118, 3.132], [5.924, 6.527, 10.267], [5.318, 7.046, 2.265], [0.834, 10.195, 3.064], [10.546, 1.344, 5.829], [8.832, 3.867, 8.802], [1.952, 0.453, 0.233], [4.316, 1.098, 8.994], [9.141, 10.778, 2.89], [2.429, 10.004, 6.286], [6.782, 1.477, 7.61], [4.356, 2.093, 5.877], [4.16, 2.79, 0.641], [1.894, 4.315, 5.094], [10.515, 6.333, 8.404], [4.428, 4.403, 3.49], [8.031, 9.169, 7.835], [10.083, 10.362, 0.304], [0.082, 9.2, 8.656], [9.379, 2.419, 0.137], [3.541, 5.624, 0.178], [1.417, 1.525, 8.078], [5.495, 10.393, 5.083], [10.773, 9.099, 5.931], [9.984, 5.157, 0.242], [2.589, 6.731, 3.652], [3.34, 9.509, 3.628], [9.612, 0.75, 8.375], [5.955, 4.076, 9.378], [7.785, 6.035, 7.66], [1.833, 1.57, 4.586], [3.007, 9.1, 9.372], [8.666, 7.86, 10.298], [2.045, 7.243, 6.325], [8.155, 10.706, 5.681], [4.076, 6.446, 8.318], [1.084, 3.128, 10.453], [6.626, 9.416, 10.335], [10.898, 7.601, 3.556], [7.554, 7.822, 5.136], [6.191, 1.873, 2.747], [10.256, 2.369, 2.807], [8.897, 3.812, 6.106], [7.191, 5.035, 4.205], [6.607, 1.61, 0.093], [3.725, 1.364, 2.838]], "W": [[4.517, 5.357, 9.65], [9.493, 5.024, 7.412], [5.235, 1.523, 1.243]], "Zn": [[0.288, 7.596, 7.132], [8.873, 8.967, 6.059], [3.381, 6.039, 2.054], [8.704, 5.73, 1.496], [9.411, 0.982, 1.362], [10.855, 0.796, 3.941], [6.018, 5.254, 2.555], [0.862, 5.736, 3.505]]}}, "structure_relaxed_by_dft": {"cubic_cell_side_angstrom": 10.92, "positions_angstrom": {"In": [[4.76, 10.147, 9.732], [1.575, 8.586, 4.541], [2.707, 2.081, 9.863], [3.427, 8.369, 7.404], [7.031, 7.641, 8.911], [1.275, 2.717, 6.292], [8.997, 6.774, 4.101], [10.52, 2.455, 9.203], [5.224, 8.509, 3.917], [5.708, 3.181, 4.687], [8.609, 1.667, 6.622], [2.692, 3.117, 3.399], [7.263, 0.145, 3.808], [8.82, 3.521, 3.896], [7.607, 3.473, 10.496], [2.608, 10.686, 2.064], [1.228, 9.669, 10.298], [8.99, 9.9, 9.515], [0.497, 10.718, 7.155], [6.523, 6.123, 5.962], [6.464, 10.427, 6.939], [3.568, 0.346, 5.008], [0.045, 3.645, 1.236], [5.09, 2.721, 7.802], [10.214, 9.018, 2.055], [6.744, 8.207, 1.091], [3.387, 5.71, 5.415], [10.517, 6.92, 10.329]], "O": [[4.781, 7.301, 5.592], [7.302, 4.415, 1.413], [0.739, 8.073, 0.662], [6.408, 9.608, 2.603], [7.536, 2.129, 4.745], [4.54, 10.764, 0.874], [1.716, 4.468, 2.193], [9.903, 6.158, 5.959], [5.344, 9.006, 7.944], [3.535, 3.875, 8.864], [8.501, 7.551, 2.112], [0.106, 3.912, 7.57], [5.185, 4.54, 6.308], [9.882, 5.099, 3.108], [5.923, 6.522, 10.275], [5.306, 7.044, 2.271], [0.84, 10.171, 3.06], [10.54, 1.346, 5.827], [8.806, 3.856, 8.779], [1.94, 0.464, 0.24], [4.31, 1.105, 8.988], [9.134, 10.759, 2.896], [2.429, 9.989, 6.287], [6.775, 1.477, 7.603], [4.332, 2.093, 5.869], [4.159, 2.796, 0.634], [1.887, 4.309, 5.081], [10.499, 6.314, 8.39], [4.42, 4.406, 3.495], [8.031, 9.138, 7.819], [10.074, 10.348, 0.304], [0.077, 9.174, 8.647], [9.359, 2.42, 0.139], [3.534, 5.641, 0.179], [1.421, 1.519, 8.075], [5.496, 10.383, 5.087], [10.766, 9.097, 5.915], [9.975, 5.157, 0.226], [2.581, 6.733, 3.656], [3.346, 9.493, 3.634], [9.598, 0.745, 8.373], [5.949, 4.075, 9.36], [7.765, 6.019, 7.649], [1.834, 1.556, 4.577], [3.002, 9.09, 9.369], [8.663, 7.849, 10.294], [2.039, 7.221, 6.329], [8.154, 10.699, 5.679], [4.085, 6.439, 8.295], [1.077, 3.133, 10.45], [6.635, 9.418, 10.318], [10.866, 7.589, 3.556], [7.529, 7.821, 5.116], [6.181, 1.886, 2.753], [10.254, 2.358, 2.803], [8.908, 3.806, 6.071], [7.194, 5.042, 4.197], [6.595, 1.596, 0.089], [3.725, 1.362, 2.825]], "W": [[4.51, 5.35, 9.637], [9.484, 5.01, 7.394], [5.224, 1.519, 1.249]], "Zn": [[0.285, 7.59, 7.129], [8.868, 8.95, 6.036], [3.369, 6.049, 2.048], [8.681, 5.737, 1.464], [9.415, 0.983, 1.366], [10.838, 0.78, 3.941], [6.012, 5.252, 2.548], [0.855, 5.732, 3.497]]}}, "run_times": ["r²SCAN response to a field in our DFT code, 4 runs (98 to 101 atoms): 32 to 35 s each on one H100."]}